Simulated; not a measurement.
{"formula": "TaFeCoAl", "space_group": "F-43m", "property": "Bader charges", "method": {"name": "r²SCAN, with Bader's analysis of the density", "program": "our DFT code", "known_error": "In our tests on over 100 crystals, our DFT code's and VASP's mean charges of an element differed by 0.01 e in the median, and by about 0.3 e at most, in perchlorates, where our DFT code's match a calculation with all the electrons."}, "notes": ["A Bader charge is not an oxidation state: in a salt it's usually smaller, and in an alloy it also counts how the atoms share the space.", "Our own script averages the atoms' charges, and gives any maximum of the density on a bond between two like atoms of a non-metal or metalloid to those atoms.", "Electrons between the atoms, as in an electride, count as an atom's unless the density has a maximum there.", "The values leave out spin–orbit coupling.", "The remaining notes are on the crystal's structure and ground state.", "r²SCAN puts the magnetic metals Cr, Fe and Co too low in energy beside many of their compounds, so one that has been made can seem unstable, most of all where that element is among its competing phases.", "r²SCAN can give a metal moments that are too large, or that the real one lacks, and can choose the wrong order."], "caution": "The crystal's structure or ground state is in some doubt; see the notes after the results.", "values": {"mean_charges_e": {"Ta": 0.95, "Fe": -1.28, "Co": -1.32, "Al": 1.65}, "mean_basin_volumes_Å3": {"Ta": 14.0, "Fe": 15.8, "Co": 15.7, "Al": 6.6}}, "structure": {"cell": {"a": 5.928}, "sites": [["Ta", "4a", 0, 0, 0], ["Fe", "4c", 0.25, 0.25, 0.25], ["Co", "4d", 0.75, 0.75, 0.75], ["Al", "4b", 0.5, 0.5, 0.5]], "relaxed_in": "r²SCAN", "starting_structure": "a calculated one from the Open Quantum Materials Database"}, "ground_state": {"method": "r²SCAN", "program": "our DFT code", "energy_above_hull_meV_per_atom": 15, "magnetic_order": "antiferromagnetic"}, "notes_on_the_results": {"notes": ["The remaining notes are on the crystal's structure and ground state.", "In its magnetic order, a distortion strains the crystal by up to 2.2%, which is averaged out in the structure that is given."]}, "run_times": {"this_property": ["Our DFT code, r²SCAN single point with Bader charges (8 atoms, 864 k-points, spin-polarised): 2.1 min on 4 vCPUs (AMD EPYC)."]}}